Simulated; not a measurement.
{"formula": "Sr2Pd2Pt", "space_group": "Immm", "property": "electric field gradients and quadrupole couplings", "method": {"name": "r²SCAN", "program": "our DFT code", "known_error": "These runs use's own PAW data, which differ from the ground state's."}, "notes": ["The gradients are for atoms at rest. Vzz is the tensor's principal value of largest size. A coupling is the size of eQVzz/h, for the isotope's tabulated quadrupole moment Q (Stone, IAEA, INDC(NDS)-0833, 2021).", "Spin–orbit coupling is left out, which can move the gradients at and beside Pt. In our tests it moved some heavy elements' by next to nothing, and Bi's in Bi₂Se₃ by over half.", "We haven't compared a gradient at Pt with measurement, so the known error doesn't cover it."], "caution": "Some of these results are doubtful; see the notes after them.", "values": {"sites": {"Sr": {"Vzz_1e21_V_per_m2": -4.67, "asymmetry": 0.36, "isotope": "87Sr", "quadrupole_coupling_size_MHz": 34.5, "highest_NQR_line_MHz": 5.68}, "Pd": {"Vzz_1e21_V_per_m2": 11.7, "asymmetry": 0.38, "isotope": "105Pd", "quadrupole_coupling_size_MHz": 187, "highest_NQR_line_MHz": 54.6}, "Pt": {"Vzz_1e21_V_per_m2": 19.2, "asymmetry": 0.71, "Vzz_axis": "along c"}}}, "structure": {"cell": {"a": 4.638, "b": 5.543, "c": 8.992}, "sites": [["Sr", "4i", 0, 0, 0.3022], ["Pd", "4g", 0, 0.2538, 0], ["Pt", "2b", 0, 0.5, 0.5]], "relaxed_in": "r²SCAN", "starting_structure": "a calculated one from the Alexandria database"}, "ground_state": {"method": "r²SCAN", "program": "our DFT code", "energy_above_hull_meV_per_atom": 39, "magnetic_order": "none"}, "notes_on_the_results": {"notes": ["By Löwdin's projections in our DFT code, Pt's d orbitals hold 9.14 electrons, and dxy + dx²−y² − (dxz + dyz)/2 − dz² is −0.13, with z along the axis of Vzz. These counts move charge from anions to cations, so they compare only between sites with like neighbours, and to about 0.03 electron. A positive imbalance makes Vzz more positive, but uneven p orbitals, which aren't counted, often outweigh it.", "The gradient at Pd and Pt is what is left of large parts that cancel. In our repeats of gradients over 0.3 × 10²¹ V/m² that passed our other checks, our DFT code's and VASP's sizes differed by over a quarter at 3 of 36 sites of Pd.", "At Sr and Pd, a coarser mesh of k-points may change the gradient by up to a quarter, or by 0.04 × 10²¹ V/m² where it is small."]}, "run_times": {"this_property": ["Our DFT code, r²SCAN single point with electric field gradients (5 atoms, 3,645 k-points): 1.9 min on 4 vCPUs (Intel Xeon).", "Our DFT code, r²SCAN single point with electric field gradients on a coarser k-mesh as a check (5 atoms, 1,568 k-points): 22 s on 4 vCPUs (Intel Xeon).", "Our DFT code, r²SCAN single point (5 atoms, 784 k-points): 19 s on 4 vCPUs (AMD EPYC).", "Together these used 10 vCPU-minutes."]}}